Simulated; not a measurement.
{"formula": "Fe2TcBr8", "space_group": "C2/m", "property": "electric field gradients and quadrupole couplings", "method": {"name": "r²SCAN+U+rVV10 (U = 2.5 eV on Fe)", "program": "dft", "known_error": "In our tests on 74 crystals, none a known magnet or with a U, 83 quadrupole couplings lay typically 10% from the measured ones, but small ones can be far off, and in four salts with nearly degenerate d orbitals Fe's Mössbauer splittings were mostly 1.6 to 3 times too large."}, "notes": ["The gradients are for atoms at rest. Vzz is the tensor's principal value of largest size. A coupling is the size of eQVzz/h, for the isotope's tabulated quadrupole moment Q (Stone, IAEA, INDC(NDS)-0833, 2021). A site's number counts its element's sites in the structure's order.", "The gradients are those of the magnetic state, whose order, uneven filling of the orbitals or slight distortion can give a site a gradient or an asymmetry that the structure's symmetry forbids. Where it makes a site's atoms differ, the largest is given. An NQR line leaves out the hyperfine field of that order, which would split it.", "The remaining notes are on the crystal's structure and ground state.", "r²SCAN+U+rVV10 can choose the wrong magnetic order, or give one to a crystal that really has none."], "caution": "Some of these results are doubtful; see the notes after them.", "structure": {"cell": {"a": 13.624, "b": 7.518, "c": 6.32, "beta": 89.4}, "sites": [["Fe", "4i", 0.1663, 0, 0.5832], ["Tc", "2a", 0, 0, 0], ["Br", "4i", 0.1628, 0, 0.1904], ["Br", "4i", 0.3312, 0, 0.6802], ["Br", "8j", 0.0665, 0.2405, 0.7587]], "relaxed_in": "r²SCAN+U+rVV10 (U = 2.5 eV on Fe)", "starting_structure": "a calculated one from the Alexandria database"}, "values": {"sites": {"Fe": {"Vzz_1e21_V_per_m2": 15.7, "asymmetry": 0.16}, "Tc": {"Vzz_1e21_V_per_m2": -2.1, "asymmetry": 0.53, "isotope": "99Tc", "quadrupole_coupling_size_MHz": 6.57, "highest_NQR_line_MHz": 1.07}, "Br1": {"Vzz_1e21_V_per_m2": 31.3, "asymmetry": 0.77, "Vzz_axis": "at 47° to its shortest bond (to Fe)", "isotope": "79Br", "quadrupole_coupling_size_MHz": 234, "highest_NQR_line_MHz": 128}, "Br2": {"Vzz_1e21_V_per_m2": 19.0, "asymmetry": 0.1, "Vzz_axis": "towards a neighbouring Fe", "isotope": "79Br", "quadrupole_coupling_size_MHz": 142, "highest_NQR_line_MHz": 71.0}, "Br3": {"Vzz_1e21_V_per_m2": 24.8, "asymmetry": 1.0, "isotope": "79Br", "quadrupole_coupling_size_MHz": 185, "highest_NQR_line_MHz": 107}}}, "ground_state": {"method": "r²SCAN+U+rVV10", "program": "dft", "energy_above_hull_meV_per_atom": 92, "magnetic_order": "antiferromagnetic"}, "notes_on_the_results": {"notes": ["By Löwdin's projections, Br1's p orbital along the axis of Vzz holds 1.61 electrons, and the two across it 1.88 each on average; Br2's p orbital along the axis of Vzz holds 1.74 electrons, and the two across it 1.91 each on average; Br3's p orbital along the axis of Vzz holds 1.62 electrons, and the two across it 1.86 each on average. These counts move charge from anions to cations, so they compare only between sites with like neighbours, and to about 0.03 electron. In our tests such counts followed large changes of a gradient, but not always those of about 10%.", "Where the asymmetry is near 1, Vzz's sign and axis say little.", "The remaining notes are on the crystal's structure and ground state.", "The crystal's relaxation moved far from the starting structure.", "The electrons with a U may settle in several states, and this is the lowest that a search found in this cell.", "The crystal has moments on Tc, which has no U, and in our tests on such compounds the gap in r²SCAN+U+rVV10 was typically a third of HSE06's."]}, "run_times": {"this_property": ["r²SCAN+U+rVV10 single point with electric field gradients (22 atoms, 72 k-points, spin-polarised): 2.0 min on 16 vCPUs (Intel Xeon).", "r²SCAN+U+rVV10 single point (22 atoms, 72 k-points, spin-polarised): 2.2 min on 16 vCPUs (Intel Xeon).", "Together these used 68 vCPU-minutes."]}}